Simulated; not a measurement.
{"formula": "AgGaSn2", "space_group": "P4/mmm", "property": "Mössbauer parameters", "of": {"nucleus": "119Sn"}, "method": {"name": "r²SCAN", "program": "dft", "known_error": "In our tests its isomer shifts missed 27 measured ones by 0.12 mm/s on average, and its splittings were typically a quarter off, and too large for tin(II)."}, "notes": ["The parameters are for atoms at rest. Velocities are for the γ ray of 23.87 keV. The splitting has the sign of eQVzz, for the excited level's tabulated quadrupole moment Q of −132 mb (Stone, IAEA, INDC(NDS)-0833, 2021).", "The isomer shift is against CaSnO₃ or SnO₂, from the density at the nucleus by a straight line that is fitted to the measured shifts of 27 sites. How well it ranks similar crystals hasn't been tested.", "Spin–orbit coupling is left out, which can move the gradients at and beside Sn. In our tests it moved some heavy elements' by next to nothing, and Bi's in Bi₂Se₃ by over half.", "The remaining notes are on the crystal's structure and ground state.", "r²SCAN puts grey tin, the reference for Sn, about 0.1 eV per atom too far below white tin, the metal (against the real difference in Mehl et al., arXiv:2010.07168). So a metal's formation energy can be about 0.1 eV too high for each Sn atom, as our fit to measured intermetallics also finds, with a wide scatter. That changes its energy above the hull only where elemental Sn is a competing phase."], "values": {"sites": {"Sn": {"isomer_shift_mm_per_s": 2.72, "quadrupole_splitting_mm_per_s": 0.1, "Vzz_1e21_V_per_m2": -1.23, "asymmetry": 0, "Vzz_axis": "along c"}}}, "structure": {"cell": {"a": 3.26, "c": 8.4}, "sites": [["Ag", "1a", 0, 0, 0], ["Ga", "1b", 0, 0, 0.5], ["Sn", "2h", 0.5, 0.5, 0.2419]], "relaxed_in": "r²SCAN", "starting_structure": "a calculated one from the Alexandria database"}, "ground_state": {"method": "r²SCAN", "program": "dft", "energy_above_hull_meV_per_atom": 190, "magnetic_order": "none"}, "notes_on_the_results": {"notes": ["By Löwdin's projections, Sn's valence shell holds 1.61 s and 2.51 p electrons, of which the p orbital along the axis of Vzz holds 0.88 electrons, and the two across it 0.81 each on average. These counts move charge from anions to cations, so they compare only between sites with like neighbours, and to about 0.03 electron. In our tests an imbalance of under 0.2 electron followed the gradient poorly. In a few test crystals an s electron was worth about +3.6 mm/s of shift, and a p electron −0.4."]}, "run_times": {"this_property": ["r²SCAN single point with electric field gradients (4 atoms, 11,250 k-points): 12 s on 16 vCPUs (AMD EPYC).", "r²SCAN single point with electric field gradients (4 atoms, 4,410 k-points): 19 s on 4 vCPUs (AMD EPYC).", "r²SCAN single point (4 atoms, 2,400 k-points): 15 s on 4 vCPUs (AMD EPYC).", "Together these used 5.5 vCPU-minutes."]}}